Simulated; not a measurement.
{"formula": "Na2PdIn2O6", "space_group": "C2/m", "property": "band gap", "method": {"name": "HSE06, without phonons or spin–orbit coupling, but for the values that name the coupling", "program": "dft", "known_error": "We have no test on such crystals, and in our tests on nine compounds of Pd, Pt or Ir without moments, none an oxide, fluoride or chloride, HSE06 missed the measured gap by 0.3 eV on average, either way."}, "notes": ["If this gap lies between the filled and the empty d levels of Pd, excitations within that shell can absorb light far below it.", "Coordinates of k are in the reciprocal axes of the conventional cell."], "values": {"band_gap_eV": 3.58, "gap_type": "indirect", "valence_top_at": "zone-boundary point k = (0, 1, 0)", "conduction_bottom_at": "zone-boundary point k = (0, 1, 0.5)", "least_direct_gap_eV": 3.66, "least_direct_gap_at": "zone-boundary point k = (0, 1, 0.5)", "band_gap_with_spin_orbit_eV": 3.59}, "structure": {"cell": {"a": 5.533, "b": 9.465, "c": 5.74, "beta": 107.21}, "sites": [["Na", "4g", 0, 0.1599, 0], ["Pd", "2c", 0, 0, 0.5], ["In", "4h", 0, 0.336, 0.5], ["O", "4i", 0.2448, 0, 0.3012], ["O", "8j", 0.214, 0.1587, 0.6989]], "relaxed_in": "r²SCAN", "starting_structure": "a calculated one from the Alexandria database"}, "ground_state": {"method": "r²SCAN", "program": "dft", "energy_above_hull_meV_per_atom": 31, "band_gap_eV": 2.31, "magnetic_order": "none"}, "notes_on_the_results": {"notes": ["The gap with spin–orbit coupling is HSE06's, plus the 0.01 eV that the coupling adds to the gap in r²SCAN on this structure."]}, "run_times": {"this_property": ["HSE06 single point (11 atoms, 64 k-points): 14 s on 16 vCPUs (Intel Xeon).", "r²SCAN+SOC single point with band energies (11 atoms, 64 k-points, with a search for the band edges over many further k-points): 8 s on 16 vCPUs (Intel Xeon).", "Together these used 5.9 vCPU-minutes.", "Of these, the runs added for a study of the band edges with spin–orbit coupling (methods run: r²SCAN+SOC) used 2.1 vCPU-minutes.", "A calculation may also rest on runs that weren't added for it."]}}